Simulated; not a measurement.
{"formula": "Li4VTe3O12", "space_group": "P2", "property": "Bader charges", "method": {"name": "r²SCAN, with Bader's analysis of the density", "program": "our DFT code", "known_error": "In our tests on over 100 crystals, our DFT code's and VASP's mean charges of an element differed by 0.01 e in the median, and by about 0.3 e at most, in perchlorates, where our DFT code's match a calculation with all the electrons."}, "notes": ["Sites are numbered by element in the order of the structure's list, and are given only where an element's atoms differ by 0.05 e or more.", "A Bader charge is not an oxidation state: in a salt it's usually smaller, and in an alloy it also counts how the atoms share the space.", "Our own script averages the atoms' charges, and gives any maximum of the density on a bond between two like atoms of a non-metal or metalloid to those atoms.", "The values leave out spin–orbit coupling.", "The remaining notes are on the crystal's structure and ground state.", "r²SCAN can choose the wrong magnetic order, or give one to a crystal that really has none."], "caution": "The crystal's structure or ground state is in some doubt; see the notes after the results.", "structure": {"cell": {"a": 4.961, "b": 8.752, "c": 5.117, "beta": 94.59}, "sites": [["Li", "1a", 0, 0, 0], ["Li", "1b", 0, 0.3951, 0.5], ["Li", "1c", 0.5, 0.8191, 0], ["Li", "1d", 0.5, 0.5265, 0.5], ["V", "1a", 0, 0.5885, 0], ["Te", "1b", 0, 0.7659, 0.5], ["Te", "1c", 0.5, 0.2943, 0], ["Te", "1d", 0.5, 0.0922, 0.5], ["O", "2e", 0.1947, 0.5963, 0.6845], ["O", "2e", 0.2152, 0.7396, 0.2001], ["O", "2e", 0.2102, 0.9121, 0.6977], ["O", "2e", 0.265, 0.4406, 0.1418], ["O", "2e", 0.282, 0.1357, 0.1454], ["O", "2e", 0.294, 0.2677, 0.6627]], "relaxed_in": "r²SCAN", "starting_structure": "a calculated one from the Alexandria database"}, "values": {"mean_charges_e": {"Li": 0.91, "V": 2.21, "Te": 3.08, "O": -1.26}, "charges_of_unlike_sites_e": {"Te1": 3.38, "Te2": 3.43, "Te3": 2.44, "O1": -1.27, "O2": -1.25, "O3": -1.29, "O4": -1.23, "O5": -1.26, "O6": -1.25}, "mean_basin_volumes_Å3": {"Li": 3.2, "V": 7.0, "Te": 10.7, "O": 14.1}}, "ground_state": {"method": "r²SCAN", "program": "our DFT code", "energy_above_hull_meV_per_atom": 71, "magnetic_order": "antiferromagnetic"}, "notes_on_the_results": {"notes": ["The remaining notes are on the crystal's structure and ground state.", "Another structure of this formula, one from the Materials Project in space group P1, lies 6 meV per atom below the crystal.", "Without a U, the gap in r²SCAN of a compound with moments on an open d shell can be several times too narrow."]}, "run_times": {"this_property": ["Our DFT code, r²SCAN single point with Bader charges (40 atoms, 90 k-points, spin-polarised): 3.1 min on 16 vCPUs (Intel Xeon)."]}}